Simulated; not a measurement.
{"formula": "GdAs", "space_group": "Fm-3m", "property": "relaxed structure and ground state", "method": {"name": "r²SCAN", "program": "VASP 6.6.1", "in_general": "The crystal is relaxed with density functional theory in VASP, a plane-wave PAW code, using r²SCAN, a meta-GGA functional, with spin. DFT starts from a learned potential's guess (PET-MAD or PET-OMat) where that lies near the starting structure, and from the starting structure too where the guess goes far. A few collinear magnetic orders are tried wherever a moment survives, and the relaxation keeps the starting symmetry unless such an order lowers it. All this is at 0 K, for perfectly ordered crystals, without zero-point energy, spin–orbit coupling, a Hubbard U or long-range dispersion forces. VASP gives the energies, forces and stresses, and our own optimiser moves the atoms and the cell, with the stress corrected for the finite cutoff."}, "caution": "Some of these results are doubtful; see the notes after them.", "values": {"volume_Å3_per_atom": 25.52, "density_g_per_cm3": 7.55, "formation_energy_eV_per_atom": -1.75, "cohesive_energy_eV_per_atom": 5.19, "band_gap_eV": 0.0, "magnetic_order": "antiferromagnetic", "net_spin_moment_μB_per_formula_unit": 0.0, "largest_atomic_spin_moment_μB": 7.03}, "structure": {"cell": {"a": 5.889}, "sites": [["Gd", "4a", 0, 0, 0], ["As", "4b", 0.5, 0.5, 0.5]], "relaxed_in": "r²SCAN", "starting_structure": "a measured one from the Crystallography Open Database", "before_relaxation": {"space_group": "Fm-3m", "cell": {"a": 5.854}, "sites": [["Gd", "4a", 0, 0, 0], ["As", "4b", 0.5, 0.5, 0.5]]}}, "measured": ["Measured at an unlisted temperature: a = 5.854 Å (Wyckoff, Crystal Structures, volume 1, 1963; COD 9008637). The relaxed volume is 1.8% larger."], "notes_on_the_results": {"notes": ["Relaxed GdAs: space group Fm-3m, 2 atoms in the primitive cell, 25.52 Å³ per atom, 7.55 g/cm³", "Neighbours: Gd has 6 As at 2.94 Å [GdAs₆ octahedron]. As has 6 Gd at 2.94 Å.", "Formation energy: −1.750 eV per atom, from ferromagnetic hcp Gd (space group P6_3/mmc) and black As (space group Cmce, not its usual form).", "Magnetism: undecided, since the lowest states are too close to rank with confidence. One has a net moment of 7.0 μB per formula unit, and the results here are for another, which is antiferromagnetic, with no net moment. Spins are opposed in half of the Gd–Gd pairs at 4.16 Å and in all at 5.89 Å. The spins form alternating (111) layers, 3.4 Å apart. The moments within atomic spheres, whose radii are about 0.4 of each atom's shortest bond and so grow with it, are Gd ±7.03 μB.", "This is the lowest state found from four collinear starts. On the structure relaxed from parallel spins, rougher runs with fewer k-points give the states these energies in meV per Gd, by the share of Gd–Gd pairs that are opposed: this order (half at 4.16 Å and all at 5.89 Å), −4.8; parallel, 0; 2/3 at 4.16 Å and 1/3 at 5.89 Å, +0.9; 2/3 at 4.16 Å and none at 5.89 Å, +2.2. With each relaxed and with the full k-points, this state lies 4.4 meV per Gd below parallel spins.", "Band gap (r²SCAN): none, as the valence and conduction bands overlap, by at least 0.36 eV. The density of states at the Fermi level, averaged over about 0.1 eV, is 0.07 per eV per atom."]}, "run_times": {"this_calculation": ["VASP, r²SCAN single point, 7 runs (spin-polarised, light settings): from 25 s (2 atoms, 5×5×5 k-mesh) to 8.4 min (8 atoms, 256 k-points) on 4 vCPUs (AMD EPYC), summing to 21 min.", "The learned potential PET-OMat, finite-difference Hessian to precondition DFT's relaxation, 3 runs: from 7 s (2 atoms) to 9 s (4 atoms) on 4 vCPUs (AMD EPYC), summing to 24 s.", "VASP, r²SCAN relaxation (2 atoms, 1,024 k-points, spin-polarised, 3 steps): 4.0 min on 4 vCPUs (AMD EPYC).", "VASP, r²SCAN relaxation, 3 runs (spin-polarised, 3 steps): from 2.9 min (2 atoms, 13×13×13 k-mesh) to 17 min (4 atoms, 1,372 k-points) on 16 vCPUs, summing to 24 min.", "VASP, r²SCAN single point with band energies (4 atoms, 1,372 k-points, bands at 550 k-points, spin-polarised): 13 min on 16 vCPUs (AMD EPYC).", "Together these used 12 vCPU-hours."]}}